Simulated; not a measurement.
{"formula": "LiIn", "space_group": "Fd-3m", "property": "relaxed structure and ground state", "method": {"name": "PBEsol", "program": "dft", "in_general": "The crystal is relaxed with density functional theory in a plane-wave PAW code, using PBEsol, a GGA functional, with spin. DFT starts from a learned potential's guess (PET-MAD or PET-OMat) where that lies near the starting structure, and from the starting structure too where the guess goes far. A few collinear magnetic orders are tried wherever a moment survives, and the relaxation keeps the starting symmetry unless such an order lowers it. All this is at 0 K, for perfectly ordered crystals, without zero-point energy, spin–orbit coupling, a Hubbard U or long-range dispersion forces."}, "values": {"volume_Å3_per_atom": 19.47, "density_g_per_cm3": 5.19, "formation_energy_eV_per_atom": -0.302, "band_gap_eV": 0.0, "magnetic_order": "none"}, "structure": {"origin_choice": 2, "cell": {"a": 6.779}, "sites": [["Li", "8a", 0.125, 0.125, 0.125], ["In", "8b", 0.375, 0.375, 0.375]], "relaxed_in": "PBEsol", "starting_structure": "a measured one from the Crystallography Open Database", "before_relaxation": {"space_group": "Fd-3m", "origin_choice": 2, "cell": {"a": 6.786}, "sites": [["Li", "8a", 0.125, 0.125, 0.125], ["In", "8b", 0.375, 0.375, 0.375]]}}, "measured": ["Measured at an unlisted temperature: a = 6.786 Å (Zeitschrift für Physikalische Chemie, Abteilung B: Chemie der Elementarprozesse, Aufbau der Materie 20, 245, 1933; COD 1539527). Cells that old were often given in kX units, and so may be 0.2% too short. The relaxed volume is 0.3% smaller."], "notes_on_the_results": {"notes": ["Relaxed LiIn: space group Fd-3m, 4 atoms in the primitive cell, 19.47 Å³ per atom, 5.19 g/cm³", "Neighbours: Li has 4 Li at 2.94 Å and 10 In (4 at 2.94 and 6 at 3.39 Å). In has 10 Li (4 at 2.94 and 6 at 3.39 Å) and 4 In at 2.94 Å.", "Formation energy: −0.302 eV per atom, from bcc Li (space group Im-3m) and tetragonal In (space group I4/mmm).", "Magnetism: no moments survive from a start with parallel spins.", "Band gap (PBEsol): none, so it is a metal. Its electrons could fill whole bands, but these overlap the next by at least 0.73 eV. The density of states at the Fermi level, averaged over about 0.1 eV, is 0.20 per eV per atom."]}, "run_times": {"this_calculation": ["PBEsol single point, 3 runs (4 atoms): from 1 s (432 k-points, light settings) to 2 s (432 k-points, spin-polarised, light settings) on 4 vCPUs (Intel Xeon), summing to 5 s.", "PBEsol relaxation, 2 runs (4 atoms, 4 steps): 4 s (8×8×8 k-mesh) and 11 s (14×14×14 k-mesh) on 4 vCPUs (Intel Xeon).", "PBEsol single point with band energies (4 atoms, 8×8×8 k-mesh, bands at 108 k-points): 4 s on 4 vCPUs (Intel Xeon).", "Together these used 96 vCPU-seconds."]}}